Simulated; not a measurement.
{"formula": "Yb2SnGe2", "space_group": "P4/mbm", "property": "optical response and colour of a metal", "method": {"name": "r²SCAN", "program": "dft", "known_error": "In our tests on 21 metals, its reflectance near 633 nm missed the measured one by 4 percentage points in the median, but by 19 to 28 in copper, TiN and AuAl₂, and in an earlier test by 38 in VN."}, "notes": ["The spectrum is that of independent particles, without local fields or spin–orbit coupling. The free electrons' damping isn't calculated, but taken as 0.1 eV. The transitions between bands are smeared by 0.1 eV, and their lifetimes, which would smooth peaks and dips, are left out.", "A reflectance is a flat surface's at normal incidence, and the colour is that of its mirror reflection in daylight. They and ε are means over polarisations. The film is free-standing and has that mean ε, and the sunlight is AM1.5G. The sphere is far smaller than the wavelength, and a value for a range is a mean over photon energy. The dip is the lowest clear local minimum from 390 to 750 nm, and its place is only rough.", "Correlation, which makes the electrons of a narrow f band heavier, is left out, so the real plasma energies are probably lower. r²SCAN misplaces the f levels of Yb, so the transitions from or to them are unreliable.", "The lowest plasmon is taken as the first energy at which ε₁ rises through zero with an ε₂ under 2, or under 5 if that zero is sharp. The strongest peak of energy loss can lie far higher. Over 8 eV ε₁ often grazes zero, so the plasmon can be many eV wide, and another zero could have counted. Its energy hasn't been tested against measurement.", "The remaining notes are on the crystal's structure and ground state.", "r²SCAN binds trivalent Yb too weakly, by about 0.6 eV for each Yb atom beyond its usual error, and divalent YbCl₂ by 0.4, in our tests against measurement. It also puts Yb's filled 4f levels too high, which narrows the gap of a compound of divalent Yb or closes it."], "caution": "The crystal's structure or ground state is in some doubt; see the notes after the results.", "structure": {"cell": {"a": 7.359, "c": 4.28}, "sites": [["Yb", "4g", 0.1772, 0.6772, 0], ["Sn", "2b", 0, 0, 0.5], ["Ge", "4h", 0.3801, 0.8801, 0.5]], "relaxed_in": "r²SCAN", "starting_structure": "a calculated one from the Materials Project"}, "values": {"unscreened_plasma_energy_of_free_electrons_eV": 2.9, "least_unscreened_plasma_energy_over_polarisations_eV": 2.5, "polarisation_of_plasmon_and_onset": "across c", "lowest_plasmon_eV": 14.13, "interband_onset_eV": null, "reflectance_percent": {"450 nm": 52, "550 nm": 58, "633 nm": 55, "650 nm": 54}, "permittivity_at_633_nm": {"ε1": 1.9, "ε2": 24}, "dip_in_reflectance": {"wavelength_nm": 660, "reflectance_percent": 54}, "interband_ε2": {"0.5 eV": 65, "0.75 eV": 61, "1 eV": 29, "1.25 eV": 30, "1.5 eV": 32, "2 eV": 24, "3 eV": 12, "5 eV": 6.9}, "colour_CIELAB": {"L*": 80, "a*": -4, "b*": 4, "C*": 6}, "sunlight_absorbed_by_an_opaque_piece_percent": 42, "daylight_through_a_10_nm_film_percent": 19, "width_of_hyperbolic_range_eV": 0.0, "absorption_of_a_small_sphere_in_water_um2_per_um3": {"400 to 700 nm": 16, "700 to 1350 nm": 5.1}, "mean_interband_ε2_from_800_to_2500_nm": 41}, "ground_state": {"method": "r²SCAN", "program": "dft", "energy_above_hull_meV_per_atom": 0, "magnetic_order": "none"}, "notes_on_the_results": {"notes": ["The free electrons' plasma energy is 2.90 eV (3.1 across c and 2.5 along c). The plasmon is given for light polarised across c, where the crystal conducts best. That polarisation's ε₁ first rises through zero at 0.42 eV, but with an ε₂ of 87 that is too damped to count as a plasmon. The lowest zero that is sharp, or has little loss, is the plasmon at 14.13 eV.", "Up to 8 eV, the mean ε₂ of the transitions between bands has a local peak of 15 at 3.5 eV. For light polarised across c, the ε₂ of the transitions between bands is already over 1 at 0.3 eV, the lowest energy that is looked at, so no onset is given. A clear window, in which it stays under 1 just above the plasmon, is looked for only where the plasmon lies under 5 eV.", "At 633 nm, by axis, ε is 3.3 + 29i across c and −0.87 + 14i along c. Depending on the polarisation, it reflects 58% across c and 49% along c, a contrast of 8 points by the unrounded values.", "The absorption of a small sphere of it in water has no strong, clear peak between 0.5 and 5 eV, but rises to 68 μm² per μm³ by 5 eV. The sphere's plasmon needs ε₁ near −3.5 and a small ε₂.", "From 2.71 eV to 5.48 eV, ε₁ is negative for one polarisation and positive for another, and that is the widest of several such stretches. But to count as hyperbolic it has to be larger in size than ε₂ in both, and no such range is 0.05 eV wide. Within that stretch it comes nearest at 4.32 eV, where ε is −7.7 + 8.0i across c and 4.1 + 7.4i along c.", "The remaining notes are on the crystal's structure and ground state.", "Spin–orbit coupling takes the ground state's density of states at the Fermi level from 0.74 to 1.96 per eV per atom. So large a change may come from a sharp peak, and is then unreliable."]}, "run_times": {"this_property": ["r²SCAN single point with independent-particle optics (10 atoms, 250 k-points, 86 empty bands): 23 min on 4 vCPUs (AMD EPYC)."]}}